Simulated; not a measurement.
{"formula": "K2FeF4", "space_group": "I4/mmm", "property": "refractive index and optical absorption", "method": {"name": "r²SCAN+U by independent particles, moved to HSE06's gap, without excitons, local fields, phonons or spin–orbit coupling", "program": "dft", "known_error": "We have no test on magnets, and in our tests on 54 other crystals with direct gaps over 1.2 eV, it missed the refractive index measured below the gap by 3% on average."}, "notes": ["In a magnet one shift for all transitions is crude, and those within an ion's own shell, which colour many such crystals, are missing.", "The onsets share the error of HSE06's gap. In our tests on 44 magnetic insulators of 3d metals, HSE06 missed the measured gap, mostly an edge of absorption, by 0.7 eV on average, and was usually too wide.", "The remaining notes are on the crystal's structure and ground state.", "In our tests on five chlorides and bromides, the gap in r²SCAN with a U was up to 1.5 eV too narrow. We have tested no fluoride, whose gap may be several eV too narrow.", "r²SCAN+U can choose the wrong magnetic order, or give one to a crystal that really has none."], "values": {"refractive_index_at_long_wavelengths": 1.45, "electronic_permittivity": 2.11, "refractive_index_at_589_nm": 1.46, "birefringence_at_long_wavelengths": 0.0, "birefringence_at_589_nm": 0.001, "abbe_number": 73, "onset_of_direct_absorption_at_1_per_μm_eV": 6.09, "onset_above_band_gap_eV": 2.51, "onset_of_direct_absorption_at_10_per_μm_eV": 6.7, "direct_absorption_at_589_nm_per_μm": 0, "efficiency_of_an_ideal_solar_cell_0.5_μm_thick_by_direct_absorption_percent": 0.0}, "structure": {"cell": {"a": 4.175, "c": 12.849}, "sites": [["K", "4e", 0, 0, 0.3584], ["Fe", "2a", 0, 0, 0], ["F", "4c", 0, 0.5, 0], ["F", "4e", 0, 0, 0.1565]], "relaxed_in": "r²SCAN+U (U = 2.5 eV on Fe)", "starting_structure": "a calculated one from the Materials Cloud three-dimensional crystals database, as copied in the data set Massive Atomic Diversity"}, "ground_state": {"method": "r²SCAN+U", "program": "dft", "energy_above_hull_meV_per_atom": 0, "magnetic_order": "antiferromagnetic"}, "notes_on_the_results": {"notes": ["Every transition is moved up by 0.55 eV, which makes the least direct gap 3.60 eV, as in HSE06. The band gap in HSE06 is 3.58 eV, and without phonons nothing is absorbed between the two.", "The transition across r²SCAN+U's least direct gap is forbidden or nearly so: its Kane energy 2|p|²/m is under 0.01 eV. No transition at that point up to 3.0 eV higher has a mean Kane energy of 1 eV.", "Direct absorption that is under 1 per μm, but can still matter in a thick piece, begins at the least direct gap of 3.60 eV.", "Some polarisation reaches 1 per μm at 6.08 eV, and each has done so by 6.26 eV. But they don't all reach it at once until 6.79 eV. By axis, it is first reached at 6.25 eV across c and 6.08 eV along c.", "Up to 11 eV, the mean ε₂, smoothed, has peaks of 0.49 at 6.8 eV, 1.5 at 8.6 eV, 1.1 at 9.3 eV and 1.1 at 9.8 eV."]}, "run_times": {"this_property": ["HSE06 single point with band energies (14 atoms, 36 k-points, bands at 3 k-points, spin-polarised): 27 s on 16 vCPUs (AMD EPYC).", "r²SCAN+U single point with independent-particle optics, 2 runs (14 atoms, 200 k-points, spin-polarised): 27 s (1 k-point for the optics, 34 empty bands) and 7.1 min (57 empty bands) on 16 vCPUs (AMD EPYC).", "Together these used 2.1 vCPU-hours."]}}